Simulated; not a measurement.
{"formula": "Fe3Al2Si4", "space_group": "Cmcm", "property": "relaxed structure and ground state", "method": {"name": "rVV10", "program": "VASP 6.6.1", "in_general": "The crystal is relaxed with density functional theory in VASP, a plane-wave PAW code, using rVV10, a nonlocal van der Waals functional, with spin. DFT starts from a learned potential's guess (PET-MAD or PET-OMat) where that lies near the starting structure, and from the starting structure too where the guess goes far. A few collinear magnetic orders are tried wherever a moment survives, and the relaxation keeps the starting symmetry unless such an order lowers it. All this is at 0 K, for perfectly ordered crystals, without zero-point energy, spin–orbit coupling or a Hubbard U. VASP gives the energies, forces and stresses, and our own optimiser moves the atoms and the cell, with the stress corrected for the finite cutoff."}, "values": {"volume_Å3_per_atom": 12.65, "density_g_per_cm3": 4.87, "formation_energy_eV_per_atom": -0.334, "band_gap_eV": 0.0, "magnetic_order": "none"}, "structure": {"cell": {"a": 3.663, "b": 12.275, "c": 10.123}, "sites": [["Fe", "4c", 0, 0.1477, 0.25], ["Fe", "8f", 0, 0.3507, 0.1256], ["Al", "8f", 0, 0.4425, 0.6092], ["Si", "4c", 0, 0.76, 0.25], ["Si", "4c", 0, 0.9549, 0.25], ["Si", "8f", 0, 0.1806, 0.014]], "relaxed_in": "rVV10", "starting_structure": "a measured one from the Crystallography Open Database", "before_relaxation": {"space_group": "Cmcm", "cell": {"a": 3.669, "b": 12.385, "c": 10.147}, "sites": [["Fe", "4c", 0, 0.1472, 0.25], ["Fe", "8f", 0, 0.351, 0.1254], ["Al", "8f", 0, 0.4425, 0.6086], ["Si", "4c", 0, 0.7604, 0.25], ["Si", "4c", 0, 0.9552, 0.25], ["Si", "8f", 0, 0.1809, 0.015]]}}, "measured": ["Measured at 293 K: a = 3.669 Å, b = 12.385 Å and c = 10.147 Å (Yanson et al., Acta Crystallographica C, 1996; COD 2005762). The relaxed volume is 1.3% smaller. In the measured cell, the relaxed fractional coordinates put every atom within 0.02 Å of its measured place."], "notes_on_the_results": {"notes": ["Relaxed Fe₃Al₂Si₄: space group Cmcm, 18 atoms in the primitive cell, 12.65 Å³ per atom, 4.87 g/cm³", "Neighbours: Fe1 has 5 Si (2 at 2.29, 1 at 2.37 and 2 at 2.42 Å), 4 Al at 2.57 Å and 2 Fe at 2.79 Å. Fe2 has 7 Si at 2.34 to 2.56 Å, 2 Fe at 2.52 and 2.79 Å and 2 Al at 2.54 and 2.63 Å. Al has 4 Fe (1 at 2.54, 2 at 2.57 and 1 at 2.63 Å), 5 Si (2 at 2.56, 2 at 2.64 and 1 at 2.87 Å) and 2 Al at 2.62 and 2.85 Å. Si1 has 6 Fe (2 at 2.29 and 4 at 2.49 Å), 3 Si (1 at 2.39 and 2 at 2.77 Å) and 2 Al at 2.87 Å. Si2 has 5 Fe (1 at 2.37 and 4 at 2.56 Å), 1 Si at 2.39 Å and 4 Al at 2.64 Å. Si3 has 4 Fe (2 at 2.34, 1 at 2.37 and 1 at 2.42 Å), 3 Si (2 at 2.52 and 1 at 2.77 Å) and 2 Al at 2.56 Å.", "Formation energy: −0.334 eV per atom, from ferromagnetic bcc Fe (space group Im-3m), fcc Al (space group Fm-3m) and Si (space group Fd-3m).", "Magnetism: no moments. No lower state came from starting with parallel or opposed spins.", "Band gap (rVV10): none, so it is a metal. Its electrons could fill whole bands, but these overlap the next by at least 1.35 eV. The density of states at the Fermi level, averaged over about 0.1 eV, is 0.25 per eV per atom."]}, "run_times": {"this_calculation": ["VASP, rVV10 single point, 20 runs: from 60 s (18 atoms, 120 k-points, light settings) to 14 min (36 atoms, 72 k-points, spin-polarised, light settings) on 32 vCPUs, summing to 68 min.", "The learned potential PET-OMat, finite-difference Hessian to precondition DFT's relaxation (18 atoms): 10 s on 4 vCPUs (AMD EPYC).", "VASP, rVV10 relaxation (18 atoms, 96 k-points, 4 steps): 4.7 min on 32 vCPUs (AMD EPYC).", "VASP, rVV10 single point with band energies (18 atoms, 192 k-points, bands at 131 k-points): 5.4 min on 32 vCPUs (AMD EPYC).", "Together these used 42 vCPU-hours."]}}